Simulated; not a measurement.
{"formula": "Pb", "space_group": "Fm-3m", "property": "orbital make-up of the electronic states", "method": {"name": "r²SCAN, with Löwdin's projections of the states", "program": "our DFT code", "known_error": "In our tests on 61 crystals, our DFT code and VASP agreed within 0.05 eV on a centre and 1 point on a share nine times in ten, but another choice of orbitals often changes a share by 10 to 60% of itself, and typically moves a centre by 0.1 eV, or by 0.3 for an early metal's d and 0.7 for a metal's p."}, "notes": ["Our DFT code projects the states on free atoms' orbitals, made orthogonal by Löwdin's method, and our own script averages over energy, so counts and shares are approximate.", "A shell's centre is the mean energy of the middle 80% of its filled states, over all its element's atoms, and its marks are the means around their 10% and 90% points. Its count includes its share of the bonds, so a formally empty shell has one too.", "Energies are from the Fermi level, and states are counted down to −17 eV. A shell may have gaps between its marks, so its centre is a mean and needn't be a level. Weight in a distant band can pull a mark far out, and the centre too.", "Densities of states are of both spins, and are converged to about 5%, except beside narrow peaks and in dips. Those at the Fermi level are averaged over about 0.1 eV, so beside a steep edge they take in its tail.", "The rest of the states lies in shells that aren't named, such as most elements' outer s, or in no orbital, as between the atoms.", "These states are calculated without spin–orbit coupling, which would split Pb 6p."], "structure": {"cell": {"a": 4.996}, "sites": [["Pb", "4a", 0, 0, 0]], "relaxed_in": "r²SCAN", "starting_structure": "a measured one from the Crystallography Open Database"}, "values": {"filled_shells": {"Pb 6s": {"electrons_per_atom": 1.8, "centre_eV": -8.23, "lower_mark_eV": -10.6, "upper_mark_eV": -3.9}, "Pb 6p": {"electrons_per_atom": 2.1, "centre_eV": -2.76, "lower_mark_eV": -9.1, "upper_mark_eV": -0.5}}, "states_at_the_fermi_level_per_eV_per_atom": 0.49, "mean_states_per_eV_per_atom_in_ranges_from_the_fermi_level": {"−1.5 to 0 eV": 0.48, "−0.3 to 0 eV": 0.5, "0 to 0.3 eV": 0.5, "0 to 1.5 eV": 0.55}, "shares_at_the_fermi_level_percent": {"Pb 6p": 86, "Pb 6s": 11, "the rest": 3}, "states_at_the_fermi_level_per_eV_per_atom_of_its_element": {"Pb 6s": 0.056, "Pb 6p": 0.42}}, "ground_state": {"method": "r²SCAN", "program": "our DFT code", "energy_above_hull_meV_per_atom": 0, "magnetic_order": "none"}, "notes_on_the_results": {"notes": ["Within 1.5 eV of the Fermi level the density of states, per eV and atom and averaged over about 0.1 eV, is highest (0.64) at the upper end of that range. Within 1.5 eV of the Fermi level it is lowest (0.37) at the lower end of that range."]}, "run_times": {"this_property": ["Our DFT code, r²SCAN single point with density of states (1 atom, 12×12×12 k-mesh, 23×23×23 k-mesh for the density of states): 4 s on 4 vCPUs (AMD EPYC)."]}}